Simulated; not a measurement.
{"formula": "FeVO4", "space_group": "Pnc2", "property": "band gap", "method": {"name": "HSE06, without phonons or spin–orbit coupling", "program": "dft", "known_error": "In our tests on 44 magnetic insulators of 3d metals, HSE06 missed the measured gap, mostly an edge of absorption, by 0.7 eV on average, and was usually too wide."}, "notes": ["HSE06's band edges were sought on its k-mesh, at points where the ground state's bands lie at or near their edges, and where its own levels pointed to a narrower gap. So a place that symmetry doesn't fix is usually taken from those bands, and is only rough.", "Excitations within a partly filled d shell can absorb light far below this gap.", "Coordinates of k are in the reciprocal axes of the conventional cell.", "The remaining notes are on the crystal's structure and ground state.", "r²SCAN+U can choose the wrong magnetic order, or give one to a crystal that really has none."], "caution": "The crystal's structure or ground state is in some doubt; see the notes after the results.", "values": {"band_gap_eV": 2.83, "gap_type": "indirect", "valence_top_at": "zone-boundary point k = (0, 0.5, 0)", "conduction_bottom_at": "Γ", "least_direct_gap_eV": 3.03, "least_direct_gap_at": "near k = (0.24, 0.08, 0.5)", "sizes_of_the_largest_moments_within_atomic_spheres_μB": {"Fe": 4.02}}, "measured": ["Measured on FeVO4 (phase I, P-1): band gap 2.1 eV.", "Measured on FeVO4 (P-1): optical gap 2.1 eV.", "Measured on FeVO4 (P-1): ordered moment 4.51 μB (for Fe, the largest of three sites, along the ellipse's major axis, at 2 K, by neutron diffraction)."], "structure": {"cell": {"a": 4.815, "b": 4.469, "c": 5.604}, "sites": [["Fe", "2a", 0, 0, 0], ["V", "2b", 0.5, 0, 0.3571], ["O", "4c", 0.1881, 0.2143, 0.2801], ["O", "4c", 0.3429, 0.7465, 0.5428]], "relaxed_in": "r²SCAN+U (U = 2.5 eV on Fe and 1 eV on V)", "starting_structure": "a calculated one from the Open Quantum Materials Database"}, "ground_state": {"method": "r²SCAN+U", "program": "dft", "energy_above_hull_meV_per_atom": 33, "band_gap_eV": 1.9, "magnetic_order": "antiferromagnetic"}, "notes_on_the_results": {"notes": ["The remaining notes are on the crystal's structure and ground state.", "Another structure of this formula, a measured one (COD 1525160) in space group P-1, lies 33 meV per atom below the crystal."]}, "run_times": {"this_property": ["HSE06 single point with band energies (12 atoms, 64 k-points, bands at 5 k-points, spin-polarised): 40 s on 16 vCPUs (AMD EPYC)."]}}